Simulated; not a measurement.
{"formula": "LaMoO4", "space_group": "P4/nbm", "property": "band gap", "method": {"name": "HSE06, without phonons or spin–orbit coupling", "program": "dft", "known_error": "In our one test on a magnet of a 4d or 5d metal HSE06's gap was about 2 eV wider than the measured one, and in 44 magnetic insulators of 3d metals it missed by 0.7 eV on average."}, "notes": ["Those differ slightly, which adds to the error of any difference between the runs, and can by itself fail a check.", "An atomic sphere holds only a third to three quarters of a 4d or 5d ion's spin.", "The remaining notes are on the crystal's structure and ground state.", "The gap in r²SCAN+U may be too narrow, but a U on Mo or W can also open a gap in a crystal that is really a metal.", "r²SCAN+U can choose the wrong magnetic order, or give one to a crystal that really has none.", "A U can give moments to a compound with one d electron that really has none, as it does the metal SrVO₃, and VO₂, whose ions really pair."], "caution": "Some of these results are doubtful; see the notes after them.", "structure": {"origin_choice": 2, "cell": {"a": 5.697, "c": 5.173}, "sites": [["La", "2a", 0.25, 0.25, 0], ["Mo", "2d", 0.75, 0.25, 0.5], ["O", "8m", 0.0773, 0.9227, 0.2626]], "relaxed_in": "r²SCAN+U (U = 2.7 eV on Mo)", "starting_structure": "a calculated one from the Alexandria database"}, "values": {"band_gap_eV": 1.09, "gap_type": "indirect", "valence_top_at": "M", "conduction_bottom_at": "Γ", "least_direct_gap_eV": 1.55, "least_direct_gap_at": "Γ", "sizes_of_the_largest_moments_within_atomic_spheres_μB": {"Mo": 0.47}}, "ground_state": {"method": "r²SCAN+U", "program": "dft", "energy_above_hull_meV_per_atom": 38, "band_gap_eV": 0.7, "magnetic_order": "antiferromagnetic"}, "notes_on_the_results": {"notes": ["HSE06 can hold up moments and open a false gap in a compound of a 4d or 5d metal that is really a metal, as many ruthenates and molybdates are.", "The remaining notes are on the crystal's structure and ground state.", "The crystal's relaxation began in space group Pnc2 with 12 atoms in the primitive cell, and ended within 0.03 Å of the higher symmetry of space group P4/nbm.", "Another structure of this formula, one from Alexandria in space group C2/c, lies 28 meV per atom below the crystal."]}, "run_times": {"this_property": ["HSE06 single point with band energies (12 atoms, 54 k-points, bands at 6 k-points, spin-polarised): 45 s on 16 vCPUs (AMD EPYC).", "PBEsol+U single point, 2 runs (12 atoms, 3×3×3 k-mesh, spin-polarised): 10 to 11 s each on 4 vCPUs (AMD EPYC).", "PBEsol+U search for the lowest filling of the orbitals (12 atoms, 3×3×3 k-mesh, spin-polarised, light settings): 55 s on 4 vCPUs (AMD EPYC).", "HSE06 single point with band energies (12 atoms, 54 k-points, bands at 6 k-points, spin-polarised): 4.1 min on 16 vCPUs (AMD EPYC).", "Together these used 83 vCPU-minutes."]}}